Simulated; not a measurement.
{"formula": "HfS2", "space_group": "P-3m1", "property": "Seebeck coefficient against doping and temperature", "of": {"carriers": "electrons"}, "method": {"name": "Boltzmann equation at a constant relaxation time, on r²SCAN's bands with spin–orbit coupling and without rVV10", "program": "The DFT code and BoltzTraP2 26.3.1", "known_error": "In our only tests with gaps over 1 eV in r²SCAN, on three oxides and TiCoSb, whose gaps reach 2.2 eV, it fell short of all 14 measured coefficients, typically by a third."}, "notes": ["Each mass is that of one parabolic band with as many electrons and the same conductivity or Seebeck coefficient.", "The values without an axis are for grains of all orientations side by side.", "While one sign of carrier conducts, the coefficient depends on how the relaxation time changes with energy, and not on its length. The second set of values has scattering in proportion to the density of states, which in doped crystals missed measurements by more, nearly always falling short, and sometimes had the wrong sign.", "Doping only moves the Fermi level in the static crystal's bands, which is crude at 10²¹ per cm³. Phonon drag and polarons are left out, and whether the crystal can be so doped or so heated isn't calculated.", "The remaining notes are on the crystal's structure and ground state.", "The gap in r²SCAN+rVV10 is typically 20 to 30% too narrow, by our tests."], "caution": "Some of these results are doubtful; see the notes after them.", "values": {"net_doping_per_cm3": [1e+18, 1e+19, 1e+20, 1e+21], "seebeck_coefficient_microvolt_per_K": {"300 K": [-602, -405, -217, -84], "600 K": [-708, -510, -315, -140], "900 K": [-749, -562, -365, -177]}, "seebeck_coefficient_with_scattering_by_density_of_states_microvolt_per_K": {"300 K": [-541, -344, -159, -50], "600 K": [-643, -445, -253, -104], "900 K": [-689, -510, -315, -145]}, "seebeck_coefficient_by_axis_microvolt_per_K": {"a": {"300 K": [-605, -408, -220, -87], "600 K": [-711, -513, -318, -142], "900 K": [-759, -565, -368, -179]}, "c": {"300 K": [-571, -373, -183, -33], "600 K": [-648, -450, -254, -76], "900 K": [-562, -493, -297, -111]}}, "conductivity_over_relaxation_time_1e18_per_ohm_m_s": {"300 K": [0.043, 0.43, 4.2, 40], "600 K": [0.041, 0.41, 4.1, 39], "900 K": [0.04, 0.39, 3.9, 38]}, "conductivity_over_relaxation_time_by_axis_1e18_per_ohm_m_s": {"a": {"300 K": [0.059, 0.59, 5.8, 57], "600 K": [0.058, 0.57, 5.7, 56], "900 K": [0.057, 0.56, 5.6, 55]}, "c": {"300 K": [0.011, 0.11, 1.0, 5.3], "600 K": [0.0073, 0.073, 0.69, 4.3], "900 K": [0.0056, 0.052, 0.5, 3.6]}}, "undoped_seebeck_coefficient_microvolt_per_K": {"600 K": -164, "900 K": -125}, "undoped_seebeck_coefficient_with_scattering_by_density_of_states_microvolt_per_K": {"600 K": 174, "900 K": 156}, "undoped_seebeck_coefficient_by_axis_microvolt_per_K": {"a": {"600 K": -815, "900 K": -503}, "c": {"600 K": 1026, "900 K": 738}}, "undoped_conductivity_over_relaxation_time_1e18_per_ohm_m_s": {"600 K": 4.6e-05, "900 K": 0.0059}, "undoped_conductivity_over_relaxation_time_by_axis_1e18_per_ohm_m_s": {"a": {"600 K": 4.5e-05, "900 K": 0.0062}, "c": {"600 K": 4.9e-05, "900 K": 0.0054}}, "undoped_carriers_of_each_sign_per_cm3": {"600 K": 620000000000000.0, "900 K": 8.3e+16}, "fermi_level_above_the_conduction_band_bottom_eV": {"300 K": [-0.11, -0.05, 0.02, 0.14], "600 K": [-0.29, -0.17, -0.04, 0.12], "900 K": [-0.48, -0.31, -0.12, 0.09]}, "conductivity_mass_in_electron_masses": {"300 K": [0.66, 0.66, 0.66, 0.7], "600 K": [0.69, 0.69, 0.69, 0.72], "900 K": [0.72, 0.72, 0.72, 0.75]}, "seebeck_mass_in_electron_masses": {"300 K": [2.3, 2.3, 2.4, 3.0], "600 K": [2.6, 2.6, 2.7, 2.8], "900 K": [2.6, 2.6, 2.6, 2.6]}, "highest_power_factor_over_relaxation_time_1e10_W_per_m_K2_s": {"300 K": 29, "600 K": 76, "900 K": 120}, "doping_at_that_power_factor_per_cm3": {"300 K": 9e+20, "600 K": 1e+21, "900 K": 1e+21}, "seebeck_coefficient_at_that_power_factor_microvolt_per_K": {"300 K": -91, "600 K": -142, "900 K": -177}, "with_a_coefficient_of_at_least_100_microvolt_per_K": {"highest_power_factor_over_relaxation_time_1e10_W_per_m_K2_s": {"300 K": 28}, "doping_at_that_power_factor_per_cm3": {"300 K": 7e+20}, "seebeck_coefficient_at_that_power_factor_microvolt_per_K": {"300 K": -102}}, "gap_of_these_bands_eV": 1.34}, "structure": {"cell": {"a": 3.63, "c": 5.879}, "sites": [["Hf", "1a", 0, 0, 0], ["S", "2d", "1/3", "2/3", 0.2446]], "relaxed_in": "r²SCAN+rVV10", "starting_structure": "a calculated one from the Materials Project"}, "ground_state": {"method": "r²SCAN+rVV10", "program": "dft", "energy_above_hull_meV_per_atom": 0, "magnetic_order": "none"}, "notes_on_the_results": {"notes": ["The undoped crystal's own electrons and holes change the coefficient by 10 μV/K or more up to 10¹⁸ per cm³ at 900 K, and the second set's often at heavier doping and lower temperature too. Those values hang on the gap, and on giving electrons and holes the same relaxation time. r²SCAN usually makes a gap too narrow. HSE06 gives these bands a gap of 1.84 eV.", "The bands have a gap of 1.34 eV, against a gap of 1.34 eV without spin–orbit coupling.", "Within 0.3 eV of their bottom, the conduction bands have minima at L (3 valleys). Valleys with a barrier of under 15 meV between them count as one. Where two bands cross, the interpolation can make the crossing look like a valley.", "The sums count the calculated bands' states within 1.2 eV of the band edges, with BoltzTraP2's limit on the Fermi function's argument (fd._FD_XMAX) set to 60. For the second set, our script finds the mean squared velocity at each energy in bins of 0.005 meV, on up to eight randomly shifted k-meshes.", "BoltzTraP2 interpolated the bands from 382 k-points that symmetry leaves distinct, and misses further points near the edges by about 2 meV. As a check, the sums were repeated with those further points in the interpolation, with other random shifts. That changes the given tables of Seebeck coefficients and conductivities by 2% or less, with a coefficient's size taken as at least 86 μV/K and at most 500.", "The undoped values hang on the gap, and the coefficient above all on the assumption that electrons and holes have the same relaxation time. At 600 and 900 K the two sets disagree even in its sign, so the bands alone don't settle it. At 600 and 900 K they hold only for a perfect crystal, since a real one's defects can outnumber so few carriers. At 300 K so few carriers cross the gap that they aren't given.", "The highest power factor is sought among the dopings of 10¹⁷ to 10²¹ per cm³ that give the coefficient the carriers' own sign, and leave the Fermi level within 0.5 eV of the gap. At 900 K it is still rising at one of those limits. At 300 K its coefficient is under 100 μV/K in size, so the carriers' own conduction of heat would leave a poor thermoelectric.", "The remaining notes are on the crystal's structure and ground state.", "Only estimates put some other structures of this formula higher, so one may still be lower. They rest on stored DFT results in the DFT code's r²SCAN, shifted by a fit to the scale of the DFT code's r²SCAN+rVV10. Only the shift depends on structures that a learned potential relaxed."]}, "run_times": {"this_property": ["r²SCAN single point, 2 runs (3 atoms): 2 s (196 k-points) and 3 s (700 k-points) on 4 vCPUs (AMD EPYC).", "r²SCAN single point with band energies, 2 runs (3 atoms, 196 k-points): 2 s (bands at 61 k-points) and 3 s (bands at 119 k-points) on 4 vCPUs (AMD EPYC).", "r²SCAN+SOC single point with band energies, 2 runs (3 atoms, 196 k-points): 33 s (bands at 80 k-points) and 34 s (bands at 127 k-points) on 4 vCPUs.", "r²SCAN+SOC single point with band energies (3 atoms, 196 k-points, bands at 215 k-points): 8 s on 16 vCPUs (AMD EPYC).", "BoltzTraP2, band interpolation and Boltzmann transport, 2 runs (3 atoms, 5 bands): 16 s (422 irreducible k-points) and 18 s (382 irreducible k-points) on 4 vCPUs (AMD EPYC).", "BoltzTraP2, band interpolation and search for valleys (3 atoms, 5 bands, 382 irreducible k-points): 9 s on 4 vCPUs (AMD EPYC).", "Together these used 10 vCPU-minutes."]}}